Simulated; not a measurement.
{"formula": "Mo5Re24", "space_group": "I-43m", "property": "orbital make-up of the electronic states", "method": {"name": "r²SCAN, with Löwdin's projections of the states", "program": "our DFT code", "known_error": "In our tests on 61 crystals, our DFT code and VASP agreed within 0.05 eV on a centre and 1 point on a share nine times in ten, but another choice of orbitals often changes a share by 10 to 60% of itself, and typically moves a centre by 0.1 eV, or by 0.3 for an early metal's d and 0.7 for a metal's p."}, "notes": ["Our DFT code projects the states on free atoms' orbitals, made orthogonal by Löwdin's method, and our own script averages over energy, so counts and shares are approximate.", "A shell's centre is the mean energy of the middle 80% of its filled states, over all its element's atoms, and its marks are the means around their 10% and 90% points. Its count includes its share of the bonds, so a formally empty shell has one too.", "Energies are from the Fermi level, and states are counted down to −12 eV, or −17 for Mo 4d. A shell may have gaps between its marks, so its centre is a mean and needn't be a level. Weight in a distant band can pull a mark far out, and the centre too.", "Densities of states are of both spins, and are converged to about 5%, except beside narrow peaks and in dips. Those at the Fermi level are averaged over about 0.1 eV, so beside a steep edge they take in its tail.", "The rest of the states lies in shells that aren't named, such as most elements' outer s, or in no orbital, as between the atoms. Most metals' empty p shells aren't projected on, so their neighbours' counts and shares take in part of that weight.", "These states are calculated without spin–orbit coupling, which would split Re 5d."], "values": {"filled_shells": {"Mo 4d": {"electrons_per_atom": 5.2, "centre_eV": -2.81, "lower_mark_eV": -5.7, "upper_mark_eV": -0.5}, "Re 5d": {"electrons_per_atom": 5.9, "centre_eV": -3.41, "lower_mark_eV": -6.0, "upper_mark_eV": -0.8}}, "states_at_the_fermi_level_per_eV_per_atom": 0.94, "mean_states_per_eV_per_atom_in_ranges_from_the_fermi_level": {"−1.5 to 0 eV": 0.83, "−0.3 to 0 eV": 0.97, "0 to 0.3 eV": 0.75, "0 to 1.5 eV": 0.75}, "shares_at_the_fermi_level_percent": {"Re 5d": 74, "Mo 4d": 21, "the rest": 5}, "states_at_the_fermi_level_per_eV_per_atom_of_its_element": {"Mo 4d": 1.13, "Re 5d": 0.84}}, "structure": {"cell": {"a": 9.578}, "sites": [["Mo", "2a", 0, 0, 0], ["Mo", "8c", 0.1799, 0.1799, 0.1799], ["Re", "24g", 0.091, 0.091, 0.7154], ["Re", "24g", 0.1416, 0.1416, 0.457]], "relaxed_in": "r²SCAN", "starting_structure": "a calculated one from the Materials Project"}, "ground_state": {"method": "r²SCAN", "program": "our DFT code", "energy_above_hull_meV_per_atom": 0, "magnetic_order": "none"}, "notes_on_the_results": {"notes": ["Within 1.5 eV of the Fermi level the density of states, per eV and atom and averaged over about 0.1 eV, is highest (1.06) at −0.10 eV. Within 1.5 eV of the Fermi level it is lowest (0.43) at +0.50 eV."]}, "run_times": {"this_property": ["Our DFT code, r²SCAN single point with density of states (29 atoms, 6×6×6 k-mesh, 10×10×10 k-mesh for the density of states): 1.9 min on 16 vCPUs (AMD EPYC)."]}}